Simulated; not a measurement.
{"formula": "CsNiUS3", "space_group": "Cmcm", "property": "electric field gradients and quadrupole couplings", "method": {"name": "r²SCAN+rVV10", "program": "our DFT code", "known_error": "In our tests on 74 crystals, none a known magnet or with a U, 83 quadrupole couplings lay typically 10% from the measured ones, but small ones can be far off, and in four salts with nearly degenerate d orbitals Fe's Mössbauer splittings were mostly 1.6 to 3 times too large."}, "notes": ["The gradients are for atoms at rest. Vzz is the tensor's principal value of largest size. A coupling is the size of eQVzz/h, for the isotope's tabulated quadrupole moment Q (Stone, IAEA, INDC(NDS)-0833, 2021). A site's number counts its element's sites in the structure's order.", "Spin–orbit coupling is left out, which can move the gradients at and beside U. In our tests it moved some heavy elements' by next to nothing, and Bi's in Bi₂Se₃ by over half.", "The gradient at Ni is less sure than the known error says. In our repeats of gradients over 0.3 × 10²¹ V/m² that passed our other checks, our DFT code's and VASP's sizes differed by over a quarter at 17 of 48 sites of Ni and 12 of 44 of Ir, against 4% of all others.", "The gradients are those of the magnetic state, whose order, uneven filling of the orbitals or slight distortion can give a site a gradient or an asymmetry that the structure's symmetry forbids. Where it makes a site's atoms differ, the largest is given. An NQR line leaves out the hyperfine field of that order, which would split it.", "The remaining notes are on the crystal's structure and ground state.", "A partly filled 5f shell has several states in r²SCAN, and a calculation can end in one that is up to 0.1 eV per atom above the lowest, with another gap and another ranking of the magnetic orders.", "The ground state's moments on uranium are the spins alone, without the orbital moments that spin–orbit coupling brings. The real moments on uranium, and their order, may be quite different, or they may vanish.", "r²SCAN puts the filled 5f levels of uranium too high and the empty ones too low, which can close a gap, and then makes its magnetic order unreliable.", "Without a U, r²SCAN+rVV10 can turn an insulating sulfide or selenide with moments into a metal, as r²SCAN did GaV₄S₈ in our tests, though most such metals had no gap in HSE06 either.", "r²SCAN+rVV10 can give a metal moments that are too large, or that the real one lacks, and can choose the wrong order."], "caution": "Some of these results are doubtful; see the notes after them.", "structure": {"cell": {"a": 3.894, "b": 15.154, "c": 10.2}, "sites": [["Cs", "4c", 0, 0.2618, 0.25], ["Ni", "4c", 0, 0.5322, 0.25], ["U", "4a", 0, 0, 0], ["S", "4c", 0, 0.9524, 0.25], ["S", "8f", 0, 0.3856, 0.5642]], "relaxed_in": "r²SCAN+rVV10", "starting_structure": "a calculated one from the Open Quantum Materials Database"}, "values": {"sites": {"Cs": {"Vzz_1e21_V_per_m2": 8.11, "asymmetry": 0.76, "isotope": "133Cs", "quadrupole_coupling_size_MHz": 0.673, "highest_NQR_line_MHz": 0.135}, "Ni": {"Vzz_1e21_V_per_m2": -4.91, "asymmetry": 0.5, "isotope": "61Ni", "quadrupole_coupling_size_MHz": 19.2, "highest_NQR_line_MHz": 10.0}, "U": {"Vzz_1e21_V_per_m2": null}, "S1": {"Vzz_1e21_V_per_m2": -5.22, "asymmetry": 0.93, "Vzz_axis": "along c", "isotope": "33S", "quadrupole_coupling_size_MHz": 8.75, "highest_NQR_line_MHz": 4.97}, "S2": {"Vzz_1e21_V_per_m2": 5.14, "asymmetry": 0.09, "Vzz_axis": "towards a neighbouring Ni", "isotope": "33S", "quadrupole_coupling_size_MHz": 8.63, "highest_NQR_line_MHz": 4.32}}}, "ground_state": {"method": "r²SCAN+rVV10", "program": "our DFT code", "energy_above_hull_meV_per_atom": 0, "magnetic_order": "ferrimagnetic", "kind_of_order_is_decided_in_this_method": false}, "notes_on_the_results": {"notes": ["In 10²¹ V/m², Vzz comes out as +11.1 (asymmetry 0.09) at U. That isn't given as a value, since the f shell may be partly filled, and this calculation can't be relied on for which of its orbitals are filled.", "By Löwdin's projections, S1's p orbital along the axis of Vzz holds 1.51 electrons, and the two across it 1.51 each on average; S2's p orbital along the axis of Vzz holds 1.50 electrons, and the two across it 1.53 each on average. These counts move charge from anions to cations, so they compare only between sites with like neighbours, and to about 0.03 electron. In our tests an imbalance of under 0.2 electron followed the gradient poorly.", "At Cs and Ni, a coarser mesh of k-points may change the gradient by up to a quarter, or by 0.04 × 10²¹ V/m² where it is small.", "Where the asymmetry is near 1, Vzz's sign and axis say little.", "The remaining notes are on the crystal's structure and ground state.", "The magnetic order is undecided, since the lowest states are too close to rank with confidence."]}, "run_times": {"this_property": ["Our DFT code, r²SCAN+rVV10 single point with electric field gradients, 2 runs (12 atoms, spin-polarised): 81 s (320 k-points) and 2.2 min (800 k-points) on 16 vCPUs (AMD EPYC).", "Our DFT code, r²SCAN+rVV10 single point (12 atoms, 320 k-points, spin-polarised): 3.4 min on 16 vCPUs (Intel Xeon).", "Together these used 1.8 vCPU-hours."]}}